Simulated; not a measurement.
{"material": "Ta₂Ni on InGaAs₂(001)", "family": "metallic compounds on III–V and II–VI semiconductors", "design": {"semiconductor": "InGaAs2", "face": "(001)", "contact": "Ta2Ni"}, "name": "Ta₂Ni on InGaAs₂(001)", "semiconductor": "InGaAs2", "semiconductor_face": "(001)", "contact": "Ta2Ni", "contact_structure": "relaxed from COD 1524530", "contact_space_group": "I4/mcm", "spin": "none, so any magnetic order is left out", "terminating_element": null, "segregated_element": null, "method": "Periodic cells of alternating semiconductor and contact, each with two interfaces and its own orientation of the contact, which takes the strain. The learned potential PET-MAD chose each cell's endings and arrangement. Our DFT code then relaxed all but the semiconductor's middle in r²SCAN (PAW, 480 eV). A barrier joins r²SCAN's Fermi level to the bulk's HSE06 band edges through the electrostatic potential in that middle, with spin–orbit coupling in the valence edge. It and the interface energy are means of the cell's two interfaces. The interface energy is against the bulk semiconductor and the strained contact, whose strain energy is the learned potential's, at the chemical potentials given, which are in the middle of any range that is left free, and against the pure element for any added atoms. That with no reservoir has each cell at the potentials that favour it least, of those that the two crystals allow with the difference between the two mixed elements held as given. A relaxation has settled once its forces are under 0.12 eV/Å and the next step promises under 0.03 eV, or once they are under 0.35 eV/Å and two steps have gained under 0.03 eV.", "check_against_measurements": {"summary": "This method failed its comparison with measurements on such contacts. Against 47 published barriers of cleanly laid contacts on III–V crystals, nearly all pure metals and two on an antimony-covered face, it was 0.30 eV off (root mean square), and 0.19 eV too low on average. The difference between two contacts on one crystal was 0.22 eV off, which is worse than the 0.17 eV of predicting none, though the difference between two semiconductors under one metal did beat that. These compounds, the ordered alloys and interface energies are unchecked. So these values are this method's, and aren't known to be a real contact's.", "properties": {}}, "notes": ["arsenic's chemical potential is against its layers as r²SCAN relaxed them, which lie much further apart than in grey arsenic", "every interface is clean and at 0 K; the search lets the outer 3 to 4 Å of each crystal mix, which for a reactive metal can take up most or all of the contact, as that may be only 11 Å thick", "the search is short and can miss the lowest arrangement, and the barriers have no image lowering or band bending", "the k-mesh is shifted to leave out the zone's centre, so states at a band's very edge aren't sampled; a negative barrier means that the Fermi level lies in the band, and its size is rough", "VASP supplied the band edges' small steps from the k-mesh to the true extrema, and the spin–orbit shift", "the two mixed elements' chemical potentials differ as the energies of formation of InAs and GaAs do, or as nearly as the contact allows", "InGaAs₂ is an ordered crystal, which stands for the alloy with equal parts"], "caution": "Some of these results are doubtful; see the notes after them.", "electron_barrier_eV": 0.17, "hole_barrier_eV": 0.35, "hse06_band_gap_eV": 0.52, "interface_energy_J_per_m2": 0.52, "interface_energy_with_no_reservoir_J_per_m2": 0.94, "values_are": "means over the cells", "cells_without_a_result": 0, "barrier_standard_error_eV": 0.1, "barrier_standard_error_is": "from the 0.14 eV by which such a contact's cells usually scatter", "chemical_potentials_against_the_elements_eV": {"In": -0.36, "Ga": -0.49, "As": -0.36, "Ta": -0.19, "Ni": -0.38}, "cells": [{"contact_face": "(110)", "contact_strains_percent": [0.9, -3.1], "area_angstrom2": 103.5, "formula": "As56Ga25In24Ni37Ta60", "electron_barrier_eV": 0.22, "hole_barrier_eV": 0.3, "interface_energy_J_per_m2": 0.5, "rough_electron_barriers_at_the_semiconductors_upper_and_lower_faces_from_the_field_in_its_middle_eV": [0.16, 0.27], "k_mesh": [4, 2, 1], "largest_force_eV_per_angstrom": 0.025, "relaxation_settled": true, "thickest_mixed_layer_angstrom": 0.3, "contact_atoms": 97, "contact_atoms_over_3.6_angstrom_from_the_semiconductors": 50, "structure_from_the_learned_potential": {"lattice_angstrom": [[-8.308, 0.0, 0.0], [-4.154, -12.462, 0.0], [2.052, -3.173, 38.703]], "species": ["Ta", "Ta", "Ta", "Ta", "Ta", "Ta", "Ta", "Ta", "Ta", "Ta", "Ta", "Ta", "Ta", "Ta", "Ta", "Ni", "As", "As", "Ni", "As", "Ni", "Ni", "Ni", "Ni", "Ni", "As", "As", "Ni", "Ni", "Ni", "As", "As", "As", "In", "In", "In", "In", "In", "In", "As", "As", "As", "As", "As", "As", "Ga", "Ga", "Ga", "Ga", "Ga", "Ga", "As", "As", "As", "As", "As", "As", "In", "In", "In", "In", "In", "In", "As", "As", "As", "As", "As", "As", "Ga", "Ga", "Ga", "Ga", "Ga", "Ga", "As", "As", "As", "As", "As", "As", "In", "In", "In", "In", "In", "In", "As", "As", "As", "As", "As", "As", "Ga", "Ga", "Ga", "Ga", "Ga", "Ga", "As", "As", "As", "As", "As", "As", "In", "In", "In", "In", "In", "In", "As", "As", "As", "As", "As", "As", "Ga", "Ga", "Ga", "Ga", "Ga", "Ga", "Ga", "Ni", "Ni", "Ni", "As", "As", "Ni", "Ni", "As", "As", "Ni", "Ni", "As", "As", "Ta", "Ta", "Ta", "Ta", "Ta", "Ta", "Ta", "Ta", "Ta", "Ta", "Ta", "Ta", "Ta", "Ta", "Ta", "Ta", "Ta", "Ta", "Ta", "Ta", "Ni", "Ni", "Ni", "Ni", "Ni", "Ni", "Ni", "Ni", "Ni", "Ni", "Ta", "Ta", "Ta", "Ta", "Ta", "Ta", "Ta", "Ta", "Ta", "Ta", "Ta", "Ta", "Ta", "Ta", "Ta", "Ta", "Ta", "Ta", "Ta", "Ta", "Ni", "Ni", "Ni", "Ni", "Ni", "Ni", "Ni", "Ni", "Ni", "Ni", "Ta", "Ta", "Ta", "Ta", "Ta"], "cartesian_positions_angstrom": [[-3.442, -8.858, -15.13], [-4.804, -11.356, -15.124], [-7.617, -1.431, -15.101], [-8.984, -3.914, -15.094], [-4.81, -6.367, -15.099], [-8.965, -8.87, -15.089], [-3.448, -3.888, -15.071], [-7.6, -6.402, -15.073], [-7.601, -11.38, -15.06], [-4.824, -1.395, -15.05], [-6.237, -8.874, -13.733], [-10.364, -6.388, -13.715], [-6.219, -3.921, -13.681], [-10.338, -11.358, -13.66], [-2.075, -1.428, -13.63], [-8.288, -0.152, -12.872], [-4.112, -10.038, -12.82], [-8.313, -2.756, -12.758], [-4.11, -7.598, -12.74], [-4.134, -5.109, -12.73], [-6.25, -1.46, -12.696], [-6.17, -11.292, -12.702], [-10.355, -8.863, -12.68], [-8.295, -5.218, -12.675], [-6.203, -6.422, -12.665], [-8.304, -7.667, -12.674], [-4.126, -0.143, -12.641], [-4.149, -2.647, -12.659], [-8.273, -10.1, -12.64], [-2.066, -3.939, -12.526], [-6.982, -0.041, -10.962], [-1.262, -0.182, -10.947], [-5.339, -7.648, -10.817], [-10.212, -5.799, -10.54], [-6.623, -5.285, -10.326], [-10.29, -9.972, -10.344], [-2.187, -2.616, -10.261], [-6.31, -10.124, -10.23], [-6.156, -2.512, -10.191], [-4.079, -6.223, -8.892], [-8.351, -2.239, -8.625], [-4.1, -10.281, -8.685], [-8.333, -10.349, -8.619], [-8.39, -6.209, -8.621], [-4.14, -2.082, -8.603], [-8.256, -8.294, -7.264], [-8.404, -4.204, -7.189], [-4.081, -8.244, -7.33], [-4.233, -4.171, -7.316], [-4.132, 0.016, -7.256], [0.02, -0.008, -7.388], [-10.348, -8.29, -5.919], [-2.178, -4.174, -5.893], [-6.164, -8.282, -5.938], [-6.274, -4.178, -5.914], [-6.24, -0.006, -5.945], [-2.031, 0.008, -5.943], [-10.385, -10.385, -4.323], [-2.077, -6.231, -4.323], [-6.231, -10.385, -4.323], [-6.231, -6.231, -4.323], [-6.231, -2.077, -4.323], [-2.077, -2.077, -4.323], [-8.308, -10.385, -2.726], [-8.308, -6.231, -2.726], [-4.154, -10.385, -2.726], [-4.154, -6.231, -2.726], [-4.154, -2.077, -2.726], [-8.308, -2.077, -2.726], [-8.308, -8.308, -1.363], [-8.308, -4.154, -1.363], [-4.154, -8.308, -1.363], [-4.154, -4.154, -1.363], [-4.154, 0.0, -1.363], [0.0, 0.0, -1.363], [-10.385, -8.308, 0.0], [-2.077, -4.154, 0.0], [-6.231, -8.308, 0.0], [-6.231, -4.154, 0.0], [-6.231, 0.0, 0.0], [-2.077, 0.0, 0.0], [-10.385, -10.385, 1.597], [-2.077, -6.231, 1.597], [-6.231, -10.385, 1.597], [-6.231, -6.231, 1.597], [-6.231, -2.077, 1.597], [-2.077, -2.077, 1.597], [-8.308, -10.385, 3.195], [-8.308, -6.231, 3.195], [-4.154, -10.385, 3.195], [-4.154, -6.231, 3.195], [-4.154, -2.077, 3.195], [-8.308, -2.077, 3.195], [-8.308, -8.308, 4.557], [-8.308, -4.154, 4.557], [-4.154, -8.308, 4.557], [-4.154, -4.154, 4.557], [-4.154, 0.0, 4.557], [0.0, 0.0, 4.557], [-10.384, -8.314, 5.998], [-2.068, -4.258, 5.912], [-6.231, -8.312, 5.923], [-6.239, -4.153, 5.911], [-6.24, 0.092, 5.913], [-2.069, -0.013, 5.911], [-6.292, -2.009, 7.402], [-2.022, -2.158, 7.403], [-6.203, -10.401, 7.508], [-6.265, -6.227, 7.51], [-10.356, -6.255, 7.653], [-10.413, -10.373, 7.653], [-4.156, -2.087, 8.897], [-8.309, -2.088, 9.069], [-4.22, -6.172, 9.17], [-8.241, -10.463, 9.171], [-4.219, -10.452, 9.258], [-8.244, -6.18, 9.265], [-4.611, -3.952, 10.386], [-3.696, -0.226, 10.385], [-4.585, -8.254, 10.491], [-7.875, -8.386, 10.493], [-0.439, -0.188, 10.59], [-7.87, -3.982, 10.597], [-10.391, -8.312, 11.895], [-2.138, -0.653, 12.281], [-6.172, -3.508, 12.289], [-6.232, -8.314, 12.321], [-6.368, -1.168, 12.34], [-1.948, -2.996, 12.345], [-8.353, -7.082, 12.508], [-4.116, -9.546, 12.52], [-6.18, -5.882, 12.525], [-6.29, -10.744, 12.53], [-8.482, -12.089, 12.578], [-3.984, -4.535, 12.582], [-10.402, -10.775, 12.613], [-2.066, -5.849, 12.612], [-4.157, -2.077, 13.413], [-4.187, -12.162, 13.433], [-8.285, -4.465, 13.435], [-8.326, -9.433, 13.528], [-4.147, -7.186, 13.529], [-6.923, -2.116, 14.815], [-1.394, -2.046, 14.816], [-6.906, -7.062, 14.868], [-5.564, -9.563, 14.87], [-5.53, -4.591, 14.86], [-6.94, -12.035, 14.862], [-9.745, -12.121, 14.891], [-2.728, -4.504, 14.894], [-9.716, -7.122, 14.92], [-11.062, -9.501, 14.92], [-8.31, -9.553, 16.244], [-4.173, -12.065, 16.178], [-8.291, -4.562, 16.179], [-4.153, -2.084, 16.189], [-4.154, -7.072, 16.244], [-8.301, -7.057, 17.05], [-4.164, -9.573, 17.048], [-8.31, -2.086, 17.014], [-8.322, -12.064, 17.028], [-4.144, -4.57, 17.031], [-6.233, -8.314, 17.059], [-10.399, -10.82, 17.046], [-6.226, -3.331, 17.036], [-2.084, -0.839, 17.036], [-2.067, -5.809, 17.048], [-6.229, -5.814, 17.836], [-10.386, -8.312, 17.841], [-6.24, -0.849, 17.828], [-6.236, -10.814, 17.829], [-2.07, -3.32, 17.833], [-8.966, -5.768, 19.243], [-4.81, -8.265, 19.243], [-0.659, -0.796, 19.231], [-8.967, -10.762, 19.231], [-4.809, -3.284, 19.238], [-7.658, -8.361, 19.245], [-11.813, -10.86, 19.236], [-7.653, -3.375, 19.236], [-3.502, -0.89, 19.232], [-3.499, -5.867, 19.242], [-10.391, -8.306, 20.643], [-6.232, -10.809, 20.634], [-2.078, -3.33, 20.643], [-6.231, -0.842, 20.629], [-6.235, -5.821, 20.644], [-2.08, -5.818, 21.438], [-6.233, -8.318, 21.425], [-2.08, -0.844, 21.425], [-10.386, -10.804, 21.412], [-6.234, -3.336, 21.427], [-8.315, -7.067, 21.444], [-4.159, -9.563, 21.441], [-8.317, -2.093, 21.442], [-8.304, -12.055, 21.428], [-4.152, -4.577, 21.45], [-8.32, -4.582, 22.294], [-4.156, -7.07, 22.268], [-4.159, -12.056, 22.24], [-8.307, -9.558, 22.249], [-4.147, -2.084, 22.277]]}, "structure_relaxed_in_r2scan": {"lattice_angstrom": [[-8.308, 0.0, 0.0], [-4.154, -12.462, 0.0], [2.062, -3.085, 38.749]], "species": ["Ta", "Ta", "Ta", "Ta", "Ta", "Ta", "Ta", "Ta", "Ta", "Ta", "Ta", "Ta", "Ta", "Ta", "Ta", "Ni", "As", "As", "Ni", "As", "Ni", "Ni", "Ni", "Ni", "Ni", "As", "As", "Ni", "Ni", "Ni", "As", "As", "As", "In", "In", "In", "In", "In", "In", "As", "As", "As", "As", "As", "As", "Ga", "Ga", "Ga", "Ga", "Ga", "Ga", "As", "As", "As", "As", "As", "As", "In", "In", "In", "In", "In", "In", "As", "As", "As", "As", "As", "As", "Ga", "Ga", "Ga", "Ga", "Ga", "Ga", "As", "As", "As", "As", "As", "As", "In", "In", "In", "In", "In", "In", "As", "As", "As", "As", "As", "As", "Ga", "Ga", "Ga", "Ga", "Ga", "Ga", "As", "As", "As", "As", "As", "As", "In", "In", "In", "In", "In", "In", "As", "As", "As", "As", "As", "As", "Ga", "Ga", "Ga", "Ga", "Ga", "Ga", "Ga", "Ni", "Ni", "Ni", "As", "As", "Ni", "Ni", "As", "As", "Ni", "Ni", "As", "As", "Ta", "Ta", "Ta", "Ta", "Ta", "Ta", "Ta", "Ta", "Ta", "Ta", "Ta", "Ta", "Ta", "Ta", "Ta", "Ta", "Ta", "Ta", "Ta", "Ta", "Ni", "Ni", "Ni", "Ni", "Ni", "Ni", "Ni", "Ni", "Ni", "Ni", "Ta", "Ta", "Ta", "Ta", "Ta", "Ta", "Ta", "Ta", "Ta", "Ta", "Ta", "Ta", "Ta", "Ta", "Ta", "Ta", "Ta", "Ta", "Ta", "Ta", "Ni", "Ni", "Ni", "Ni", "Ni", "Ni", "Ni", "Ni", "Ni", "Ni", "Ta", "Ta", "Ta", "Ta", "Ta"], "cartesian_positions_angstrom": [[-3.449, -8.937, -15.151], [-4.811, -11.435, -15.127], [-7.632, -1.529, -15.096], [-8.993, -4.014, -15.07], [-4.81, -6.437, -15.093], [-8.964, -8.954, -15.088], [-3.46, -3.966, -15.051], [-7.604, -6.486, -15.073], [-7.615, -11.464, -15.058], [-4.834, -1.48, -15.035], [-6.248, -8.954, -13.666], [-10.367, -6.469, -13.706], [-6.223, -4.016, -13.644], [-10.342, -11.456, -13.635], [-2.074, -1.52, -13.571], [-8.29, -0.209, -12.92], [-4.101, -10.115, -12.856], [-8.317, -2.854, -12.754], [-4.1, -7.675, -12.82], [-4.137, -5.21, -12.719], [-6.278, -1.544, -12.717], [-6.176, -11.395, -12.771], [-10.343, -8.939, -12.731], [-8.298, -5.284, -12.686], [-6.213, -6.484, -12.722], [-8.329, -7.725, -12.687], [-4.141, -0.25, -12.657], [-4.174, -2.749, -12.682], [-8.283, -10.214, -12.702], [-2.082, -4.036, -12.561], [-6.978, -0.091, -10.98], [-1.275, -0.274, -10.981], [-5.434, -7.9, -11.014], [-10.269, -5.867, -10.522], [-6.426, -5.495, -10.225], [-10.326, -9.992, -10.372], [-2.225, -2.685, -10.293], [-6.339, -10.267, -10.236], [-6.146, -2.618, -10.24], [-4.11, -6.085, -8.798], [-8.34, -2.278, -8.669], [-4.132, -10.292, -8.696], [-8.373, -10.365, -8.627], [-8.392, -6.236, -8.638], [-4.151, -2.092, -8.601], [-8.298, -8.3, -7.264], [-8.338, -4.22, -7.203], [-4.151, -8.206, -7.37], [-4.132, -4.154, -7.254], [-4.152, 0.0, -7.275], [0.014, -0.034, -7.413], [-10.401, -8.287, -5.937], [-2.093, -4.156, -5.866], [-6.207, -8.284, -5.938], [-6.223, -4.17, -5.901], [-6.252, -0.007, -5.951], [-2.045, 0.005, -5.958], [-10.385, -10.385, -4.323], [-2.077, -6.231, -4.323], [-6.231, -10.385, -4.323], [-6.231, -6.231, -4.323], [-6.231, -2.077, -4.323], [-2.077, -2.077, -4.323], [-8.308, -10.385, -2.726], [-8.308, -6.231, -2.726], [-4.154, -10.385, -2.726], [-4.154, -6.231, -2.726], [-4.154, -2.077, -2.726], [-8.308, -2.077, -2.726], [-8.308, -8.308, -1.363], [-8.308, -4.154, -1.363], [-4.154, -8.308, -1.363], [-4.154, -4.154, -1.363], [-4.154, 0.0, -1.363], [0.0, 0.0, -1.363], [-10.385, -8.308, 0.0], [-2.077, -4.154, 0.0], [-6.231, -8.308, 0.0], [-6.231, -4.154, 0.0], [-6.231, 0.0, 0.0], [-2.077, 0.0, 0.0], [-10.385, -10.385, 1.597], [-2.077, -6.231, 1.597], [-6.231, -10.385, 1.597], [-6.231, -6.231, 1.597], [-6.231, -2.077, 1.597], [-2.077, -2.077, 1.597], [-8.308, -10.385, 3.195], [-8.308, -6.231, 3.195], [-4.154, -10.385, 3.195], [-4.154, -6.231, 3.195], [-4.154, -2.077, 3.195], [-8.308, -2.077, 3.195], [-8.308, -8.308, 4.557], [-8.308, -4.154, 4.557], [-4.154, -8.308, 4.557], [-4.154, -4.154, 4.557], [-4.154, 0.0, 4.557], [0.0, 0.0, 4.557], [-10.386, -8.309, 5.987], [-2.072, -4.24, 5.911], [-6.231, -8.308, 5.92], [-6.238, -4.151, 5.909], [-6.237, 0.085, 5.911], [-2.07, -0.004, 5.91], [-6.26, -2.013, 7.421], [-2.05, -2.143, 7.421], [-6.188, -10.391, 7.514], [-6.276, -6.227, 7.515], [-10.376, -6.244, 7.641], [-10.398, -10.374, 7.641], [-4.155, -2.08, 8.952], [-8.309, -2.08, 9.049], [-4.234, -6.194, 9.174], [-8.23, -10.425, 9.172], [-4.196, -10.45, 9.261], [-8.27, -6.171, 9.261], [-4.648, -3.99, 10.396], [-3.665, -0.168, 10.392], [-4.674, -8.263, 10.517], [-7.793, -8.357, 10.517], [-0.515, -0.185, 10.533], [-7.798, -3.976, 10.535], [-10.388, -8.311, 12.288], [-2.119, -0.659, 12.282], [-6.196, -3.505, 12.285], [-6.233, -8.311, 12.372], [-6.372, -1.162, 12.346], [-1.942, -3.002, 12.342], [-8.338, -7.058, 12.523], [-4.13, -9.567, 12.522], [-6.216, -5.877, 12.518], [-6.253, -10.747, 12.512], [-8.469, -12.097, 12.587], [-4.0, -4.53, 12.59], [-10.394, -10.802, 12.533], [-2.073, -5.823, 12.539], [-4.157, -2.082, 13.377], [-4.157, -12.158, 13.396], [-8.311, -4.466, 13.402], [-8.303, -9.509, 13.489], [-4.166, -7.116, 13.493], [-6.918, -2.122, 14.791], [-1.396, -2.049, 14.788], [-6.916, -7.062, 14.843], [-5.554, -9.565, 14.84], [-5.533, -4.599, 14.83], [-6.934, -12.03, 14.822], [-9.759, -12.126, 14.872], [-2.713, -4.501, 14.878], [-9.729, -7.107, 14.895], [-11.048, -9.516, 14.89], [-8.305, -9.568, 16.231], [-4.169, -12.058, 16.166], [-8.297, -4.572, 16.176], [-4.156, -2.082, 16.166], [-4.167, -7.055, 16.237], [-8.305, -7.055, 17.045], [-4.163, -9.57, 17.037], [-8.312, -2.085, 17.004], [-8.322, -12.064, 17.014], [-4.145, -4.562, 17.023], [-6.235, -8.312, 17.054], [-10.401, -10.82, 17.052], [-6.224, -3.332, 17.039], [-2.088, -0.833, 17.028], [-2.07, -5.804, 17.06], [-6.235, -5.809, 17.864], [-10.389, -8.309, 17.847], [-6.243, -0.861, 17.845], [-6.23, -10.819, 17.848], [-2.074, -3.303, 17.853], [-8.961, -5.778, 19.266], [-4.802, -8.281, 19.254], [-0.66, -0.81, 19.254], [-8.962, -10.772, 19.239], [-4.803, -3.299, 19.258], [-7.665, -8.341, 19.259], [-11.822, -10.844, 19.252], [-7.655, -3.357, 19.261], [-3.508, -0.873, 19.242], [-3.504, -5.848, 19.26], [-10.398, -8.301, 20.654], [-6.225, -10.808, 20.652], [-2.077, -3.343, 20.672], [-6.23, -0.832, 20.653], [-6.239, -5.822, 20.679], [-2.082, -5.82, 21.483], [-6.227, -8.311, 21.46], [-2.078, -0.843, 21.461], [-10.387, -10.792, 21.44], [-6.236, -3.332, 21.472], [-8.318, -7.061, 21.49], [-4.157, -9.559, 21.479], [-8.316, -2.088, 21.483], [-8.298, -12.047, 21.459], [-4.154, -4.578, 21.496], [-8.321, -4.58, 22.36], [-4.152, -7.071, 22.336], [-4.163, -12.048, 22.314], [-8.307, -9.549, 22.285], [-4.141, -2.082, 22.323]]}}, {"contact_face": "(110)", "contact_strains_percent": [2.9, -5.1], "area_angstrom2": 103.5, "formula": "As48Ga20In24Ni41Ta60", "electron_barrier_eV": 0.13, "hole_barrier_eV": 0.39, "interface_energy_J_per_m2": 0.53, "rough_electron_barriers_at_the_semiconductors_upper_and_lower_faces_from_the_field_in_its_middle_eV": [0.06, 0.2], "depth_of_the_deepest_atom_whose_bonding_differs_from_the_bulks_angstrom": 4.4, "k_mesh": [4, 2, 1], "largest_force_eV_per_angstrom": 0.075, "relaxation_settled": true, "thickest_mixed_layer_angstrom": 0.3, "contact_atoms": 101, "contact_atoms_over_3.6_angstrom_from_the_semiconductors": 52, "structure_from_the_learned_potential": {"lattice_angstrom": [[-8.308, 0.0, 0.0], [-4.154, -12.462, 0.0], [-0.098, 5.393, 36.431]], "species": ["Ta", "Ta", "Ta", "Ta", "Ta", "Ta", "Ta", "Ta", "Ta", "Ta", "Ta", "Ta", "Ta", "Ta", "Ta", "As", "As", "Ni", "Ni", "Ni", "Ni", "Ni", "Ni", "Ni", "Ni", "Ni", "As", "As", "Ni", "Ni", "As", "As", "In", "In", "In", "In", "In", "In", "As", "As", "As", "As", "As", "As", "Ga", "Ga", "Ga", "Ga", "Ga", "Ga", "As", "As", "As", "As", "As", "As", "In", "In", "In", "In", "In", "In", "As", "As", "As", "As", "As", "As", "Ga", "Ga", "Ga", "Ga", "Ga", "Ga", "As", "As", "As", "As", "As", "As", "In", "In", "In", "In", "In", "In", "As", "As", "As", "As", "As", "As", "Ga", "Ga", "Ga", "Ga", "Ga", "Ga", "As", "As", "As", "As", "As", "As", "In", "In", "In", "In", "In", "In", "As", "As", "As", "Ni", "Ni", "Ni", "Ni", "Ni", "Ni", "Ni", "Ni", "Ga", "Ga", "As", "As", "As", "Ni", "Ni", "Ta", "Ta", "Ta", "Ta", "Ta", "Ta", "Ta", "Ta", "Ta", "Ta", "Ta", "Ta", "Ta", "Ta", "Ta", "Ta", "Ta", "Ta", "Ta", "Ta", "Ni", "Ni", "Ni", "Ni", "Ni", "Ni", "Ni", "Ni", "Ni", "Ni", "Ta", "Ta", "Ta", "Ta", "Ta", "Ta", "Ta", "Ta", "Ta", "Ta", "Ta", "Ta", "Ta", "Ta", "Ta", "Ta", "Ta", "Ta", "Ta", "Ta", "Ni", "Ni", "Ni", "Ni", "Ni", "Ni", "Ni", "Ni", "Ni", "Ni", "Ta", "Ta", "Ta", "Ta", "Ta"], "cartesian_positions_angstrom": [[-6.964, -11.228, -15.089], [-6.965, -1.219, -15.085], [-5.593, -8.711, -15.079], [-1.454, -1.231, -15.079], [-9.762, -11.216, -15.084], [-5.593, -3.736, -15.08], [-11.159, -8.71, -15.073], [-2.849, -3.736, -15.074], [-7.0, -6.225, -15.062], [-9.766, -6.225, -15.064], [-8.363, -3.764, -13.883], [-8.365, -8.683, -13.884], [-4.193, -11.16, -13.655], [-4.192, -1.289, -13.654], [-4.266, -6.224, -13.643], [-8.349, -11.26, -12.774], [-8.349, -1.189, -12.771], [-8.393, -6.224, -12.791], [-6.308, -9.974, -12.72], [-6.305, -2.473, -12.719], [-10.481, -7.462, -12.702], [-2.174, -4.99, -12.704], [-2.079, -2.51, -12.681], [-10.391, -9.94, -12.684], [-6.323, -7.476, -12.656], [-6.324, -4.973, -12.657], [-4.234, -8.706, -12.616], [-4.235, -3.744, -12.617], [-10.422, -12.443, -12.484], [-2.114, -0.004, -12.482], [-8.55, -4.138, -11.379], [-8.546, -8.314, -11.38], [-6.268, -6.226, -10.344], [-6.167, -10.851, -10.28], [-2.075, -6.227, -10.324], [-6.175, -1.592, -10.279], [-10.466, -10.85, -10.258], [-2.167, -1.591, -10.26], [-8.315, -1.97, -8.707], [-8.308, -10.485, -8.703], [-4.171, -6.227, -8.708], [-4.167, -10.408, -8.628], [-4.173, -2.045, -8.631], [-8.306, -6.226, -8.633], [-8.303, -8.344, -7.333], [-8.304, -4.11, -7.334], [-4.151, -8.293, -7.301], [-4.152, -4.159, -7.302], [-4.152, 0.003, -7.232], [0.002, 0.002, -7.234], [-10.375, -8.316, -5.941], [-2.068, -4.146, -5.941], [-6.233, -8.316, -5.94], [-6.234, -4.146, -5.94], [-6.229, 0.001, -5.893], [-2.074, -0.001, -5.892], [-10.385, -10.385, -4.323], [-2.077, -6.231, -4.323], [-6.231, -10.385, -4.323], [-6.231, -6.231, -4.323], [-6.231, -2.077, -4.323], [-2.077, -2.077, -4.323], [-8.308, -10.385, -2.726], [-8.308, -6.231, -2.726], [-4.154, -10.385, -2.726], [-4.154, -6.231, -2.726], [-4.154, -2.077, -2.726], [-8.308, -2.077, -2.726], [-8.308, -8.308, -1.363], [-8.308, -4.154, -1.363], [-4.154, -8.308, -1.363], [-4.154, -4.154, -1.363], [-4.154, 0.0, -1.363], [0.0, 0.0, -1.363], [-10.385, -8.308, 0.0], [-2.077, -4.154, 0.0], [-6.231, -8.308, 0.0], [-6.231, -4.154, 0.0], [-6.231, 0.0, 0.0], [-2.077, 0.0, 0.0], [-10.385, -10.385, 1.597], [-2.077, -6.231, 1.597], [-6.231, -10.385, 1.597], [-6.231, -6.231, 1.597], [-6.231, -2.077, 1.597], [-2.077, -2.077, 1.597], [-8.308, -10.385, 3.195], [-8.308, -6.231, 3.195], [-4.154, -10.385, 3.195], [-4.154, -6.231, 3.195], [-4.154, -2.077, 3.195], [-8.308, -2.077, 3.195], [-8.308, -8.308, 4.557], [-8.308, -4.154, 4.557], [-4.154, -8.308, 4.557], [-4.154, -4.154, 4.557], [-4.154, 0.0, 4.557], [0.0, 0.0, 4.557], [-10.46, -8.32, 6.008], [-2.121, -4.256, 5.894], [-6.184, -8.314, 6.027], [-6.174, -4.2, 5.925], [-6.275, 0.089, 5.891], [-2.021, 0.035, 5.925], [-6.2, -2.022, 7.41], [-2.036, -2.143, 7.412], [-2.371, -6.202, 7.689], [-10.696, -10.437, 7.691], [-6.038, -10.458, 7.717], [-6.05, -6.168, 7.717], [-8.238, -3.661, 8.716], [-4.09, -0.507, 8.718], [-8.4, -8.31, 8.834], [-6.452, -2.132, 9.997], [-2.303, -2.026, 9.996], [-10.502, -12.044, 10.045], [-10.505, -9.543, 10.102], [-2.192, -4.578, 10.048], [-10.508, -7.079, 10.104], [-6.399, -7.088, 10.113], [-6.402, -9.531, 10.114], [-8.465, -5.858, 10.161], [-8.465, -10.765, 10.156], [-4.297, -8.31, 10.112], [-8.472, -0.784, 10.106], [-4.316, -3.378, 10.104], [-6.403, -11.99, 10.084], [-6.403, -4.629, 10.093], [-4.286, -10.78, 11.057], [-4.286, -5.839, 11.061], [-8.502, -3.299, 11.267], [-4.347, -0.857, 11.269], [-8.456, -8.31, 11.399], [-9.846, -5.809, 12.53], [-9.846, -10.813, 12.528], [-7.081, -10.803, 12.528], [-7.081, -5.819, 12.531], [-7.091, -0.839, 12.486], [-1.555, -0.827, 12.486], [-5.708, -3.331, 12.484], [-2.937, -3.32, 12.486], [-2.928, -8.311, 12.521], [-5.672, -8.31, 12.526], [-4.308, -5.817, 13.846], [-8.472, -3.323, 13.962], [-4.318, -0.838, 13.966], [-4.308, -10.801, 13.842], [-8.463, -8.312, 14.06], [-6.373, -7.054, 14.733], [-2.25, -4.573, 14.72], [-6.393, -2.083, 14.714], [-6.383, -12.045, 14.716], [-10.554, -9.569, 14.732], [-6.378, -4.575, 14.718], [-2.243, -2.081, 14.715], [-10.555, -12.047, 14.717], [-6.374, -9.569, 14.734], [-10.556, -7.054, 14.732], [-8.466, -5.804, 15.557], [-4.315, -3.338, 15.534], [-8.47, -0.822, 15.506], [-8.467, -10.819, 15.57], [-4.31, -8.31, 15.508], [-7.126, -8.31, 16.949], [-2.978, -5.817, 16.941], [-7.129, -3.329, 16.934], [-2.978, -0.833, 16.935], [-11.284, -10.807, 16.936], [-5.65, -5.819, 16.941], [-1.502, -3.328, 16.934], [-5.654, -0.836, 16.933], [-5.653, -10.809, 16.937], [-9.808, -8.31, 16.948], [-4.311, -8.295, 18.327], [-8.466, -5.828, 18.356], [-4.315, -3.324, 18.359], [-8.471, -0.831, 18.312], [-8.468, -10.804, 18.381], [-6.396, -9.548, 19.151], [-10.544, -7.064, 19.153], [-6.379, -4.578, 19.15], [-2.251, -2.073, 19.144], [-10.54, -12.057, 19.145], [-6.385, -7.066, 19.153], [-2.248, -4.577, 19.15], [-6.386, -2.073, 19.142], [-6.404, -12.057, 19.149], [-10.539, -9.547, 19.15], [-8.464, -8.311, 20.012], [-4.31, -5.821, 20.009], [-8.47, -3.316, 19.876], [-4.322, -0.838, 20.015], [-4.315, -10.811, 19.875]]}, "structure_relaxed_in_r2scan": {"lattice_angstrom": [[-8.308, 0.0, 0.0], [-4.154, -12.462, 0.0], [-0.117, 5.399, 36.476]], "species": ["Ta", "Ta", "Ta", "Ta", "Ta", "Ta", "Ta", "Ta", "Ta", "Ta", "Ta", "Ta", "Ta", "Ta", "Ta", "As", "As", "Ni", "Ni", "Ni", "Ni", "Ni", "Ni", "Ni", "Ni", "Ni", "As", "As", "Ni", "Ni", "As", "As", "In", "In", "In", "In", "In", "In", "As", "As", "As", "As", "As", "As", "Ga", "Ga", "Ga", "Ga", "Ga", "Ga", "As", "As", "As", "As", "As", "As", "In", "In", "In", "In", "In", "In", "As", "As", "As", "As", "As", "As", "Ga", "Ga", "Ga", "Ga", "Ga", "Ga", "As", "As", "As", "As", "As", "As", "In", "In", "In", "In", "In", "In", "As", "As", "As", "As", "As", "As", "Ga", "Ga", "Ga", "Ga", "Ga", "Ga", "As", "As", "As", "As", "As", "As", "In", "In", "In", "In", "In", "In", "As", "As", "As", "Ni", "Ni", "Ni", "Ni", "Ni", "Ni", "Ni", "Ni", "Ga", "Ga", "As", "As", "As", "Ni", "Ni", "Ta", "Ta", "Ta", "Ta", "Ta", "Ta", "Ta", "Ta", "Ta", "Ta", "Ta", "Ta", "Ta", "Ta", "Ta", "Ta", "Ta", "Ta", "Ta", "Ta", "Ni", "Ni", "Ni", "Ni", "Ni", "Ni", "Ni", "Ni", "Ni", "Ni", "Ta", "Ta", "Ta", "Ta", "Ta", "Ta", "Ta", "Ta", "Ta", "Ta", "Ta", "Ta", "Ta", "Ta", "Ta", "Ta", "Ta", "Ta", "Ta", "Ta", "Ni", "Ni", "Ni", "Ni", "Ni", "Ni", "Ni", "Ni", "Ni", "Ni", "Ta", "Ta", "Ta", "Ta", "Ta"], "cartesian_positions_angstrom": [[-6.96, -11.234, -15.079], [-6.958, -1.217, -15.078], [-5.576, -8.708, -15.071], [-1.432, -1.242, -15.069], [-9.743, -11.211, -15.065], [-5.58, -3.746, -15.073], [-11.146, -8.701, -15.057], [-2.842, -3.756, -15.058], [-7.004, -6.228, -15.009], [-9.747, -6.227, -15.008], [-8.358, -3.738, -13.844], [-8.357, -8.722, -13.835], [-4.176, -11.172, -13.625], [-4.176, -1.284, -13.612], [-4.284, -6.23, -13.585], [-8.327, -11.267, -12.762], [-8.328, -1.189, -12.763], [-8.395, -6.227, -12.808], [-6.279, -9.994, -12.746], [-6.282, -2.461, -12.746], [-10.474, -7.452, -12.707], [-2.171, -5.005, -12.707], [-2.084, -2.517, -12.705], [-10.398, -9.94, -12.702], [-6.34, -7.473, -12.65], [-6.341, -4.982, -12.655], [-4.23, -8.712, -12.616], [-4.231, -3.746, -12.618], [-10.408, -12.432, -12.496], [-2.096, -0.023, -12.495], [-8.568, -4.166, -11.365], [-8.551, -8.28, -11.358], [-6.288, -6.221, -10.327], [-6.159, -10.856, -10.309], [-2.107, -6.228, -10.323], [-6.153, -1.592, -10.31], [-10.475, -10.862, -10.279], [-2.161, -1.6, -10.28], [-8.3, -1.978, -8.718], [-8.307, -10.48, -8.717], [-4.189, -6.229, -8.69], [-4.169, -10.393, -8.635], [-4.165, -2.066, -8.637], [-8.337, -6.227, -8.615], [-8.308, -8.357, -7.332], [-8.308, -4.1, -7.331], [-4.159, -8.298, -7.295], [-4.159, -4.161, -7.295], [-4.15, -0.006, -7.252], [0.004, 0.008, -7.251], [-10.382, -8.319, -5.939], [-2.074, -4.143, -5.938], [-6.239, -8.317, -5.935], [-6.239, -4.144, -5.935], [-6.228, 0.002, -5.897], [-2.074, -0.001, -5.897], [-10.385, -10.385, -4.323], [-2.077, -6.231, -4.323], [-6.231, -10.385, -4.323], [-6.231, -6.231, -4.323], [-6.231, -2.077, -4.323], [-2.077, -2.077, -4.323], [-8.308, -10.385, -2.726], [-8.308, -6.231, -2.726], [-4.154, -10.385, -2.726], [-4.154, -6.231, -2.726], [-4.154, -2.077, -2.726], [-8.308, -2.077, -2.726], [-8.308, -8.308, -1.363], [-8.308, -4.154, -1.363], [-4.154, -8.308, -1.363], [-4.154, -4.154, -1.363], [-4.154, 0.0, -1.363], [0.0, 0.0, -1.363], [-10.385, -8.308, 0.0], [-2.077, -4.154, 0.0], [-6.231, -8.308, 0.0], [-6.231, -4.154, 0.0], [-6.231, 0.0, 0.0], [-2.077, 0.0, 0.0], [-10.385, -10.385, 1.597], [-2.077, -6.231, 1.597], [-6.231, -10.385, 1.597], [-6.231, -6.231, 1.597], [-6.231, -2.077, 1.597], [-2.077, -2.077, 1.597], [-8.308, -10.385, 3.195], [-8.308, -6.231, 3.195], [-4.154, -10.385, 3.195], [-4.154, -6.231, 3.195], [-4.154, -2.077, 3.195], [-8.308, -2.077, 3.195], [-8.308, -8.308, 4.557], [-8.308, -4.154, 4.557], [-4.154, -8.308, 4.557], [-4.154, -4.154, 4.557], [-4.154, 0.0, 4.557], [0.0, 0.0, 4.557], [-10.441, -8.31, 5.982], [-2.113, -4.248, 5.896], [-6.197, -8.311, 6.012], [-6.175, -4.186, 5.924], [-6.267, 0.093, 5.895], [-2.021, 0.028, 5.927], [-6.158, -2.005, 7.444], [-2.002, -2.153, 7.45], [-2.328, -6.202, 7.695], [-10.64, -10.417, 7.698], [-6.103, -10.457, 7.74], [-6.105, -6.164, 7.737], [-8.171, -3.713, 8.699], [-4.024, -0.443, 8.706], [-8.38, -8.308, 8.834], [-6.492, -2.175, 10.021], [-2.343, -1.982, 10.027], [-10.524, -12.071, 10.064], [-10.525, -9.554, 10.112], [-2.224, -4.551, 10.067], [-10.526, -7.065, 10.11], [-6.405, -7.093, 10.138], [-6.404, -9.527, 10.142], [-8.484, -5.859, 10.14], [-8.481, -10.758, 10.145], [-4.3, -8.311, 10.134], [-8.494, -0.806, 10.097], [-4.344, -3.353, 10.101], [-6.405, -11.965, 10.126], [-6.407, -4.656, 10.126], [-4.29, -10.787, 11.009], [-4.297, -5.836, 11.013], [-8.538, -3.315, 11.222], [-4.38, -0.841, 11.231], [-8.475, -8.308, 11.365], [-9.86, -5.798, 12.518], [-9.859, -10.824, 12.519], [-7.092, -10.796, 12.516], [-7.092, -5.823, 12.511], [-7.122, -0.872, 12.477], [-1.565, -0.807, 12.48], [-5.718, -3.346, 12.48], [-2.969, -3.291, 12.482], [-2.938, -8.312, 12.517], [-5.682, -8.307, 12.529], [-4.321, -5.808, 13.81], [-8.496, -3.335, 13.928], [-4.338, -0.829, 13.938], [-4.321, -10.809, 13.807], [-8.475, -8.314, 14.048], [-6.381, -7.05, 14.741], [-2.267, -4.57, 14.727], [-6.411, -2.087, 14.726], [-6.393, -12.044, 14.728], [-10.57, -9.573, 14.736], [-6.392, -4.572, 14.726], [-2.258, -2.075, 14.73], [-10.574, -12.049, 14.728], [-6.381, -9.572, 14.746], [-10.57, -7.047, 14.738], [-8.475, -5.796, 15.593], [-4.332, -3.34, 15.556], [-8.482, -0.821, 15.53], [-8.481, -10.827, 15.602], [-4.322, -8.31, 15.521], [-7.13, -8.305, 16.967], [-2.973, -5.811, 16.959], [-7.132, -3.322, 16.965], [-2.976, -0.831, 16.968], [-11.282, -10.804, 16.962], [-5.67, -5.819, 16.956], [-1.517, -3.327, 16.966], [-5.67, -0.84, 16.968], [-5.67, -10.809, 16.964], [-9.822, -8.312, 16.966], [-4.318, -8.297, 18.335], [-8.478, -5.826, 18.38], [-4.319, -3.318, 18.372], [-8.48, -0.837, 18.338], [-8.474, -10.801, 18.398], [-6.412, -9.543, 19.199], [-10.55, -7.065, 19.183], [-6.375, -4.576, 19.193], [-2.26, -2.068, 19.2], [-10.545, -12.06, 19.195], [-6.394, -7.064, 19.183], [-2.264, -4.575, 19.202], [-6.391, -2.068, 19.201], [-6.414, -12.06, 19.2], [-10.537, -9.542, 19.199], [-8.468, -8.29, 20.083], [-4.317, -5.843, 20.061], [-8.474, -3.32, 19.95], [-4.333, -0.835, 20.104], [-4.324, -10.8, 19.933]]}}], "notes_on_the_results": {"notes": ["in cell 1 the two interfaces together are rich in the semiconductor's anions, as the search could choose among a face's endings and add atoms; a real contact with fewer to draw on could have another barrier", "at electron barriers under 0.17 eV the Fermi level is inside r²SCAN's own conduction band, whose electrons may hold the barrier up", "the search could add or remove atoms at the chemical potentials given, as if from a reservoir, and the interface energy includes what that gained; had the two crystals been their only source, with pure elements left over or the alloy's proportions shifted, the same cells would give 0.94 J/m², or less if those elements reacted in turn", "along (001) this ordered alloy is a stack of pure planes, and the search tried only three of each face's four endings, so which parent compound's layer meets the contact, and a surplus of up to a plane, may come from that limit or from only a slight preference", "the calculated gap is 0.2 to 0.4 eV narrower than the measured one"]}, "run_times": ["structure search with the learned potential PET-MAD, 7 runs (132 to 202 atoms): 682 to 1,294 s each on 16 vCPUs (AMD EPYC, Intel Xeon).", "r²SCAN relaxation in our DFT code, 2 runs (193 to 202 atoms): 277 to 1,210 s each on 60 vCPUs (AMD EPYC, Intel Xeon).", "r²SCAN single point in our DFT code (202 atoms): 1,291 s on 60 vCPUs (Intel Xeon).", "r²SCAN single point in our DFT code (193 atoms): 203 s on 60 vCPUs (AMD EPYC)."]}